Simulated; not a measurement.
{"formula": "MgHfWO6", "space_group": "P4_2nm", "property": "Pockels effect", "method": {"name": "r²SCAN perturbation theory for χ⁽²⁾, the Raman tensors, the Born charges and the vibrations at Γ, in a clamped cell at 0 K and at low optical frequency", "program": "The DFT code, with our own scripts for combining those by Veithen, Gonze and Ghosez's formula", "known_error": "In our tests on ten bulk crystals with gaps over 1.5 eV in r²SCAN, a main entry was typically 16% from the measured one and 0.6 to 1.3 times it, but three or four times off against films of AlN and GaN, and other entries were rougher."}, "notes": ["r is in Voigt's notation, with x, y and z along a, b and c. Symmetry gives the entries that aren't listed, and all change sign in the inverted crystal.", "Each largest value is over all polarisations of the light and directions of the field. The field's sense, which isn't given, is the one that makes r positive, and its parts' signs follow that.", "A field E changes the refractive index n by −n³rE/2.", "The values leave out spin–orbit coupling.", "The remaining notes are on the crystal's structure and ground state.", "The gap in r²SCAN is typically 20 to 30% too narrow, by our tests."], "values": {"largest_r_pm_per_V": 5.68, "largest_n3r_pm_per_V": 62.8, "largest_n3r_over_the_permittivity_along_the_field_pm_per_V": 2.29, "of_the_largest_r": {"light_polarised": "along c", "field": "along c", "electrons_part_pm_per_V": 0.44, "ions_part_pm_per_V": 5.24, "clamped_permittivity_along_the_field": 27.4, "vibrations_that_give_most": [{"frequency_cm-1": 316, "part_pm_per_V": 4.41, "kinetic_energy": "65% on O and 34% on W"}]}, "r_pm_per_V": {"r33": -5.68, "r13": 1.33, "r51": 1.11}, "electrons_parts_pm_per_V": {"r33": -0.44, "r13": -0.06, "r51": -0.06}, "ions_parts_pm_per_V": {"r33": -5.24, "r13": 1.39, "r51": 1.17}, "refractive_indices_for_light_polarised": {"across c": 2.151, "along c": 2.228}}, "structure": {"cell": {"a": 4.739, "c": 9.233}, "sites": [["Mg", "2a", 0, 0, 0], ["Hf", "2a", 0, 0, 0.3316], ["W", "2a", 0, 0, 0.6671], ["O", "4c", 0.1904, 0.1904, 0.5132], ["O", "4c", 0.1922, 0.1922, 0.8213], ["O", "4c", 0.2121, 0.2121, 0.17]], "relaxed_in": "r²SCAN", "starting_structure": "a calculated one from the Alexandria database"}, "ground_state": {"method": "r²SCAN", "program": "dft", "energy_above_hull_meV_per_atom": 66, "magnetic_order": "none"}, "notes_on_the_results": {"notes": ["The electrons' response keeps r²SCAN's own gap, which is about 3.0 eV on its k-mesh, though a mesh can miss the band edges. The cell is clamped, as above its acoustic resonances, so the part that a piezoelectric strain adds is left out.", "The product n³r is largest for about the same light and field as r.", "The ratio of n³r to the clamped permittivity along the field is largest for about the same light and field as r."]}, "run_times": {"this_property": ["r²SCAN DFPT Raman tensors and χ⁽²⁾ with their ground state (18 atoms, 75 k-points, further k-points of its own for the field's response): 58 s on 16 vCPUs (AMD EPYC).", "r²SCAN DFPT Γ-point phonons, permittivity and Born charges with their ground state (18 atoms, 64 k-points, further k-points of its own for the field's response): 38 s on 16 vCPUs (AMD EPYC).", "Together these used 26 vCPU-minutes."]}}